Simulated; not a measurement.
{"formula": "Rb3FeF6", "space_group": "Fm-3m", "property": "Bader charges", "method": {"name": "r²SCAN+U (U = 2.5 eV on Fe), with Bader's analysis of the density", "program": "our DFT code", "known_error": "In our tests on over 100 crystals, our DFT code's and VASP's mean charges of an element differed by 0.01 e in the median, and by about 0.3 e at most, in perchlorates, where our DFT code's match a calculation with all the electrons."}, "notes": ["A Bader charge is not an oxidation state: in a salt it's usually smaller, and in an alloy it also counts how the atoms share the space.", "Our own script averages the atoms' charges, and gives any maximum of the density on a bond between two like atoms of a non-metal or metalloid to those atoms.", "The remaining notes are on the crystal's structure and ground state.", "In our tests on five chlorides and bromides, the gap in r²SCAN with a U was up to 1.5 eV too narrow. We have tested no fluoride, whose gap may be several eV too narrow.", "r²SCAN+U can choose the wrong magnetic order, or give one to a crystal that really has none."], "caution": "The crystal's structure or ground state is in some doubt; see the notes after the results.", "values": {"mean_charges_e": {"Rb": 0.91, "Fe": 2.13, "F": -0.81}, "mean_basin_volumes_Å3": {"Rb": 26.7, "Fe": 7.1, "F": 16.8}}, "structure": {"cell": {"a": 9.096}, "sites": [["Rb", "4a", 0, 0, 0], ["Rb", "8c", 0.25, 0.25, 0.25], ["Fe", "4b", 0.5, 0.5, 0.5], ["F", "24e", 0.2869, 0, 0]], "relaxed_in": "r²SCAN+U (U = 2.5 eV on Fe)", "starting_structure": "a calculated one from the Materials Cloud three-dimensional crystals database, as copied in the data set Massive Atomic Diversity"}, "ground_state": {"method": "r²SCAN+U", "program": "our DFT code", "energy_above_hull_meV_per_atom": 18, "magnetic_order": "antiferromagnetic", "kind_of_order_is_decided_in_this_method": false}, "notes_on_the_results": {"notes": ["The remaining notes are on the crystal's structure and ground state.", "The crystal lies 18 meV per atom above another structure of this formula, one built by analogy with a form of Na₃FeF₆, in space group P2_1/c.", "The magnetic order is undecided, since the lowest states are too close to rank with confidence.", "The gap depends on the order: in r²SCAN+U and on the same k-points, another state, with a net moment of 5.0 μB per formula unit, has a gap that is 0.16 eV narrower."]}, "run_times": {"this_property": ["Our DFT code, r²SCAN+U single point with Bader charges (20 atoms, 108 k-points, spin-polarised): 13 s on 16 vCPUs (AMD EPYC)."]}}